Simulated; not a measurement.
{"material": "amorphous SiO₂/largely crystalline HfO₂ with an oxide layer of 75% Ta and 25% Al", "family": "dipole layers between amorphous silica and largely crystalline hafnia", "design": {"dopant": "Al", "codopant": "Ta", "share": 75}, "added_cations_1e14_per_cm2": {"Al": 1.81, "Ta": 5.44}, "method": "Learned potentials made this structure. NEP89 quenched the two films, and PET-MAD relaxed them, and then, with every mass set to 25 u, melted the middle of the stack at 5000 K, held it at 3200 K for 4.5 ps, cooled it to 1400 K in 9 ps and then to 100 K, and relaxed it. r²SCAN at 500 eV (PAW, Γ point, dipole correction) then relaxed it for up to 12 steps, towards 0.12 eV/Å. Atoms tagged 0 stayed where the potentials put them, and those tagged 2 moved as one body. The undoped stacks' and crystalline oxides' values were calculated beforehand in the DFT code, with the same PAW files. A threshold shift is the vacuum step of a blank, which is the same stack with a layer of HfO₂, less this stack's.", "check_against_measurements": "This method missed its check: for six elements, differences between mean shifts were 0.32 V off, where 0.25 was allowed and predicting no change gives 0.44. That supports a large change's direction, and not its size. The other quantities are unchecked. Measured with Al alone, in other stacks: +40 mV for each 10¹⁴/cm² (Suarez-Segovia et al., IEEE Electron Device Letters), and +0.12 V for 0.56 nm of its oxide (Zheng et al., IEEE Transactions on Electron Devices, 2022).", "limits": "There is no silicon channel, gate metal or fixed charge, and the layer was put at the interface by hand. The potentials have no explicit long-range electrostatics. PET-MAD's energies favour large dipoles more than r²SCAN's do, so it probably exaggerates differences between layers. The slab's free faces can set its gap. The melt's height is fixed by an assumed volume for each oxide, which the added thickness mostly repeats.", "note": "This is one small glass. Its step scatters from glass to glass by 0.6 to 1.2 V, depending on the layer, so only the mean of many is a prediction. A state's shares are as the DFT code divides it among the atoms, and another division would give other shares.", "zero_of_the_shifts": "The blank only adds HfO₂ to HfO₂, which should shift nothing, yet its vacuum step lies 0.26 ± 0.05 V from that of the stack with no layer, for an unknown cause. So the zero of these shifts is unsure by about that much, and those from the blank were mostly more negative than the measured ones.", "threshold_shift_of_all_cells_V": {"mean": 0.017, "standard_error": 0.079, "cells": 126, "mean_from_the_stack_with_no_layer": 0.278}, "left_out_of_the_mean_because": "the gap was under 0.2 eV", "r2SCAN": {"vacuum_step_hafnia_less_silica_eV": -2.968, "slab_gap_eV": 0.035, "highest_filled_state_shares": {"Si": 0.04, "O": 0.94, "Hf": 0.0, "Al": 0.0, "Ta": 0.02}, "lowest_empty_state_shares": {"Si": 0.01, "O": 0.36, "Hf": 0.03, "Al": 0.0, "Ta": 0.6}, "threshold_shift_V": 1.44, "largest_force_left_eV_per_angstrom": 0.112, "dopants": {"Al": {"effective_coordination_number": 3.93, "oxygen_bond_angstrom": 1.777, "share_of_its_oxygens_on_Si": 0.25, "share_of_its_oxygens_on_Hf": 0.25}, "Ta": {"effective_coordination_number": 4.92, "oxygen_bond_angstrom": 1.948, "share_of_its_oxygens_on_Si": 0.22, "share_of_its_oxygens_on_Hf": 0.56}}, "Si_O_Si_bridges": 43, "oxygens_on_one_Si": 10, "O_O_bonds": 0}, "structure_from_the_learned_potentials": {"cell_angstrom": [10.5, 10.5, 30.0], "elements": "Si O O O O O O O O O Si O Si O O Si Si Si O O O O Si O O O O O Si O O Si O O O Si Si O O O O O O O O Si O Si O O Si Si Si O Si Si Si Si O O Si O O Si O O O Si O O Si O O O Hf Hf Hf O O Hf Hf O O O O Hf O O O Hf O O Hf O O O Hf O O Hf Hf Hf O Hf O O O O Hf O Hf O O O Hf Hf O O O O Hf O Hf O Hf O O O O Hf O O O O O O O Hf O O O O Hf Hf O O O Al O O O Ta Ta O O O O O O Ta O O Ta O Ta O Al Ta O O", "tags": "10111111100010110000100100100100111111000100100010111111100011001100011121121111111122221112121212122121122122222111212221212212122211211121122211111111111111111111111111", "positions_angstrom": [[6.288, 2.736, 15.628], [1.604, 3.578, 8.858], [8.94, 1.664, 9.879], [9.606, 3.711, 11.387], [8.412, 5.626, 12.78], [8.041, 9.713, 10.107], [7.113, 10.42, 12.581], [4.005, 6.342, 10.933], [5.424, 9.744, 10.777], [5.848, 6.997, 9.221], [1.526, 3.075, 7.325], [8.261, 9.441, 5.594], [6.511, 1.384, 12.928], [1.726, 1.472, 7.26], [1.372, 10.397, 13.504], [10.346, 10.346, 13.0], [8.939, 3.014, 6.24], [4.393, 4.19, 7.267], [9.164, 0.213, 7.717], [5.529, 4.785, 6.209], [3.896, 1.484, 10.361], [5.599, 0.946, 6.422], [9.341, 0.075, 6.099], [10.118, 8.913, 12.23], [7.541, 5.536, 7.778], [2.897, 3.779, 6.661], [2.422, 2.477, 12.529], [0.413, 10.182, 5.838], [8.28, 0.438, 9.037], [9.431, 10.332, 14.419], [4.138, 5.215, 8.5], [7.196, 8.347, 6.226], [10.482, 6.223, 11.623], [7.145, 7.985, 11.837], [2.833, 9.654, 10.358], [8.995, 2.224, 11.382], [2.103, 8.654, 9.312], [6.112, 5.757, 12.384], [1.435, 9.415, 8.077], [3.192, 10.084, 6.189], [8.231, 4.339, 5.537], [7.539, 2.381, 12.14], [5.116, 2.912, 7.963], [6.744, 0.899, 8.752], [8.084, 6.355, 10.135], [7.1, 5.345, 6.219], [7.702, 2.66, 7.264], [7.386, 6.855, 8.722], [0.852, 7.995, 10.069], [7.171, 6.848, 5.538], [9.962, 4.923, 12.395], [4.291, 6.542, 9.344], [3.813, 2.352, 11.746], [4.965, 1.605, 12.631], [4.2, 10.441, 9.977], [7.489, 6.442, 11.634], [6.922, 9.478, 11.277], [1.708, 10.411, 6.821], [7.702, 8.119, 7.756], [9.097, 1.572, 5.448], [4.479, 5.323, 12.073], [4.434, 3.844, 11.474], [4.488, 10.1, 8.418], [6.295, 1.896, 7.561], [4.116, 9.034, 14.067], [9.913, 1.156, 12.197], [5.653, 8.899, 6.244], [4.717, 10.113, 6.809], [10.487, 3.394, 6.751], [0.394, 4.381, 13.558], [0.596, 7.703, 11.623], [3.206, 7.591, 8.792], [4.749, 5.938, 24.552], [7.969, 5.415, 15.754], [2.223, 8.742, 14.058], [6.188, 9.441, 23.025], [0.306, 2.409, 18.901], [3.592, 6.2, 19.892], [2.085, 5.839, 15.704], [10.463, 9.728, 18.945], [2.471, 7.768, 20.45], [6.246, 6.069, 20.81], [6.551, 2.24, 20.621], [0.226, 2.006, 14.778], [2.307, 5.94, 24.5], [0.937, 2.44, 23.02], [10.0, 9.439, 24.551], [5.073, 0.69, 22.734], [1.504, 4.183, 18.872], [1.083, 7.235, 16.722], [1.037, 9.419, 20.81], [10.322, 7.69, 22.737], [2.689, 4.287, 20.437], [5.074, 7.689, 22.738], [3.824, 5.467, 13.53], [10.323, 4.19, 22.735], [2.692, 0.503, 20.446], [2.307, 2.44, 24.493], [5.793, 4.154, 14.95], [8.853, 4.188, 24.128], [6.19, 2.439, 23.03], [8.591, 4.394, 17.403], [10.0, 5.939, 24.551], [7.381, 7.665, 20.456], [2.78, 3.33, 15.144], [5.073, 4.188, 22.737], [2.349, 0.687, 22.538], [8.066, 10.33, 16.355], [0.938, 5.94, 23.025], [2.307, 9.443, 24.498], [3.601, 4.187, 24.126], [7.558, 2.442, 24.507], [7.601, 4.185, 22.544], [5.336, 9.41, 16.758], [5.336, 5.714, 18.907], [10.476, 5.719, 19.41], [7.601, 0.695, 22.544], [6.761, 4.246, 18.376], [7.6, 7.689, 22.543], [4.748, 9.439, 24.549], [3.601, 0.688, 24.123], [10.066, 5.905, 17.437], [6.187, 5.938, 23.027], [5.407, 2.372, 16.932], [3.602, 7.688, 24.127], [7.558, 9.443, 24.498], [4.126, 1.444, 19.43], [2.351, 4.191, 22.539], [3.651, 9.281, 20.292], [8.852, 7.689, 24.127], [10.001, 2.438, 24.548], [10.322, 0.689, 22.733], [9.106, 6.831, 20.142], [10.265, 8.828, 17.117], [4.748, 2.437, 24.552], [1.527, 0.616, 18.862], [9.608, 1.066, 19.95], [7.712, 0.584, 20.438], [7.558, 5.94, 24.5], [2.732, 8.316, 16.123], [6.207, 7.682, 18.73], [2.35, 7.689, 22.543], [0.938, 9.44, 23.023], [8.853, 0.689, 24.128], [1.304, 5.88, 20.946], [6.581, 1.58, 14.538], [6.562, 9.487, 20.98], [4.481, 8.416, 15.632], [7.866, 2.791, 16.185], [7.867, 7.94, 16.866], [6.708, 0.68, 18.609], [5.602, 2.413, 18.899], [9.413, 1.494, 15.945], [0.205, 7.87, 14.938], [4.532, 3.895, 19.674], [7.816, 7.693, 14.371], [4.329, 5.261, 17.19], [10.134, 0.792, 17.492], [10.088, 3.098, 17.028], [3.653, 4.919, 15.423], [1.197, 7.618, 18.824], [5.368, 6.853, 15.328], [9.016, 8.695, 15.516], [9.424, 3.991, 19.314], [6.902, 9.346, 17.697], [1.57, 2.466, 20.771], [1.48, 3.007, 13.917], [6.842, 6.057, 14.506], [8.43, 9.337, 19.261], [1.939, 7.652, 12.498]]}, "structure_after_r2SCAN": {"cell_angstrom": [10.5, 10.5, 30.0], "elements": "Si O O O O O O O O O Si O Si O O Si Si Si O O O O Si O O O O O Si O O Si O O O Si Si O O O O O O O O Si O Si O O Si Si Si O Si Si Si Si O O Si O O Si O O O Si O O Si O O O Hf Hf Hf O O Hf Hf O O O O Hf O O O Hf O O Hf O O O Hf O O Hf Hf Hf O Hf O O O O Hf O Hf O O O Hf Hf O O O O Hf O Hf O Hf O O O O Hf O O O O O O O Hf O O O O Hf Hf O O O Al O O O Ta Ta O O O O O O Ta O O Ta O Ta O Al Ta O O", "tags": "10111111100010110000100100100100111111000100100010111111100011001100011121121111111122221112121212122121122122222111212221212212122211211121122211111111111111111111111111", "positions_angstrom": [[6.833, 2.734, 15.628], [1.604, 3.578, 8.858], [8.97, 1.643, 9.898], [9.846, 3.695, 11.378], [8.648, 5.603, 12.746], [8.091, 9.69, 10.086], [7.275, 10.407, 12.56], [4.115, 6.296, 10.963], [5.508, 9.636, 10.796], [5.848, 6.997, 9.221], [1.526, 3.075, 7.325], [8.261, 9.441, 5.594], [6.777, 1.382, 12.976], [1.726, 1.472, 7.26], [1.783, 10.416, 13.348], [10.728, 10.378, 12.935], [8.939, 3.014, 6.24], [4.393, 4.19, 7.267], [9.164, 0.213, 7.717], [5.529, 4.785, 6.209], [4.144, 1.435, 10.431], [5.599, 0.946, 6.422], [9.341, 0.075, 6.099], [10.402, 8.915, 12.281], [7.541, 5.536, 7.778], [2.897, 3.779, 6.661], [2.733, 2.568, 12.528], [0.413, 10.182, 5.838], [8.28, 0.438, 9.037], [9.899, 10.38, 14.408], [4.138, 5.215, 8.5], [7.196, 8.347, 6.226], [10.72, 6.227, 11.673], [7.355, 7.975, 11.904], [2.892, 9.685, 10.356], [9.222, 2.207, 11.371], [2.16, 8.687, 9.296], [6.356, 5.725, 12.309], [1.435, 9.415, 8.077], [3.192, 10.084, 6.189], [8.231, 4.339, 5.537], [7.834, 2.381, 12.241], [5.116, 2.912, 7.963], [6.744, 0.899, 8.752], [8.187, 6.388, 10.089], [7.1, 5.345, 6.219], [7.702, 2.66, 7.264], [7.386, 6.855, 8.722], [0.948, 7.991, 10.078], [7.171, 6.848, 5.538], [10.237, 4.889, 12.38], [4.307, 6.52, 9.358], [4.113, 2.372, 11.752], [5.238, 1.681, 12.72], [4.309, 10.394, 9.994], [7.677, 6.44, 11.604], [7.024, 9.438, 11.291], [1.708, 10.411, 6.821], [7.702, 8.119, 7.756], [9.097, 1.572, 5.448], [4.75, 5.297, 12.039], [4.756, 3.83, 11.407], [4.488, 10.1, 8.418], [6.295, 1.896, 7.561], [4.61, 9.056, 13.884], [10.202, 1.149, 12.132], [5.653, 8.899, 6.244], [4.717, 10.113, 6.809], [10.487, 3.394, 6.751], [0.666, 4.382, 13.569], [0.839, 7.701, 11.64], [3.259, 7.606, 8.823], [5.546, 5.937, 24.527], [8.467, 5.435, 15.775], [2.702, 8.797, 13.911], [6.985, 9.44, 23.0], [0.951, 2.416, 18.857], [4.302, 6.214, 19.869], [2.688, 5.824, 15.84], [11.112, 9.742, 18.906], [3.175, 7.781, 20.396], [7.015, 6.066, 20.785], [7.258, 2.246, 20.633], [0.75, 1.998, 14.761], [3.104, 5.939, 24.476], [1.734, 2.439, 22.995], [10.797, 9.439, 24.527], [5.87, 0.69, 22.709], [2.191, 4.164, 18.837], [1.703, 7.316, 16.673], [1.755, 9.42, 20.79], [11.119, 7.689, 22.712], [3.375, 4.292, 20.397], [5.871, 7.688, 22.714], [4.162, 5.392, 13.537], [11.12, 4.19, 22.711], [3.363, 0.511, 20.394], [3.104, 2.439, 24.468], [6.323, 4.133, 14.932], [9.65, 4.188, 24.104], [6.988, 2.439, 23.005], [9.237, 4.419, 17.35], [10.797, 5.938, 24.527], [8.118, 7.67, 20.427], [3.244, 3.352, 15.155], [5.87, 4.188, 22.713], [3.146, 0.687, 22.513], [8.638, 10.34, 16.379], [1.736, 5.94, 23.001], [3.104, 9.443, 24.474], [4.398, 4.186, 24.101], [8.355, 2.442, 24.483], [8.398, 4.184, 22.52], [5.957, 9.33, 16.636], [6.021, 5.724, 18.871], [11.172, 5.725, 19.352], [8.398, 0.694, 22.52], [7.445, 4.224, 18.38], [8.397, 7.689, 22.519], [5.545, 9.438, 24.524], [4.398, 0.687, 24.098], [10.685, 5.936, 17.404], [6.984, 5.938, 23.003], [6.004, 2.409, 16.978], [4.399, 7.687, 24.102], [8.355, 9.442, 24.474], [4.784, 1.504, 19.456], [3.148, 4.19, 22.514], [4.341, 9.296, 20.201], [9.65, 7.688, 24.103], [10.798, 2.437, 24.524], [11.119, 0.688, 22.709], [9.883, 6.916, 20.123], [10.871, 8.865, 17.104], [5.546, 2.436, 24.527], [2.185, 0.634, 18.825], [10.288, 1.092, 19.948], [8.403, 0.588, 20.405], [8.355, 5.94, 24.476], [3.297, 8.378, 15.978], [6.859, 7.699, 18.741], [3.148, 7.688, 22.518], [1.735, 9.439, 22.999], [9.651, 0.688, 24.103], [2.019, 5.878, 20.909], [6.933, 1.514, 14.591], [7.288, 9.478, 20.972], [5.028, 8.451, 15.445], [8.44, 2.793, 16.105], [8.493, 7.96, 16.888], [7.322, 0.682, 18.612], [6.284, 2.445, 18.918], [9.964, 1.47, 15.939], [0.776, 7.908, 14.91], [5.236, 3.933, 19.683], [8.375, 7.698, 14.397], [5.029, 5.271, 17.175], [10.746, 0.806, 17.496], [10.672, 3.091, 17.01], [4.214, 4.889, 15.428], [1.914, 7.622, 18.761], [5.824, 6.844, 15.172], [9.582, 8.708, 15.49], [10.103, 4.028, 19.285], [7.463, 9.338, 17.675], [2.264, 2.473, 20.775], [1.887, 3.107, 13.935], [7.382, 6.05, 14.469], [9.094, 9.372, 19.236], [2.229, 7.649, 12.444]]}, "run_times": ["melt and quench of 2 cells with the learned potential PET-MAD, 64 runs (170 atoms): 2,696 to 5,265 s each on 4 vCPUs (AMD EPYC, Intel Xeon).", "r²SCAN relaxation, 128 runs (170 atoms): 122 to 1,030 s each on 16 vCPUs (AMD EPYC, Intel Xeon).", "HSE06 single point, 4 runs (170 atoms): 577 to 1,175 s each on 16 vCPUs (Intel Xeon)."]}